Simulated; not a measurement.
{"formula": "Ta3Zn", "space_group": "P4/mmm", "property": "Bader charges", "method": {"name": "r²SCAN, with Bader's analysis of the density", "program": "our DFT code", "known_error": "In our tests on over 100 crystals, our DFT code's and VASP's mean charges of an element differed by 0.01 e in the median, and by about 0.3 e at most, in perchlorates, where our DFT code's match a calculation with all the electrons."}, "notes": ["Sites are numbered by element in the order of the structure's list, and are given only where an element's atoms differ by 0.05 e or more.", "A Bader charge is not an oxidation state: in a salt it's usually smaller, and in an alloy it also counts how the atoms share the space.", "Our own script averages the atoms' charges, and gives any maximum of the density on a bond between two like atoms of a non-metal or metalloid to those atoms.", "Electrons between the atoms, as in an electride, count as an atom's unless the density has a maximum there.", "The values leave out spin–orbit coupling."], "structure": {"cell": {"a": 3.342, "c": 6.077}, "sites": [["Ta", "1a", 0, 0, 0], ["Ta", "2h", 0.5, 0.5, 0.2539], ["Zn", "1b", 0, 0, 0.5]], "relaxed_in": "r²SCAN", "starting_structure": "a calculated one from the Alexandria database"}, "values": {"mean_charges_e": {"Ta": 0.23, "Zn": -0.68}, "charges_of_unlike_sites_e": {"Ta1": 0.01, "Ta2": 0.34}, "mean_basin_volumes_Å3": {"Ta": 17.4, "Zn": 15.6}}, "ground_state": {"method": "r²SCAN", "program": "our DFT code", "energy_above_hull_meV_per_atom": 75, "magnetic_order": "none"}, "run_times": {"this_property": ["Our DFT code, r²SCAN single point with Bader charges (4 atoms, 3,150 k-points): 28 s on 4 vCPUs (AMD EPYC)."]}}